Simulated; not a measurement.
{"subject": "Diffusion of In in place of Ru, with one Ru vacancy, along the Σ5 (310)[001] symmetric tilt boundary of RuAl (CsCl type)", "series": ["Vacancies, alone or with a guest, diffusing along the Σ5 (310)[001] symmetric tilt boundary of RuAl (CsCl type), in which the moving element changes", "Diffusion of In in place of Ru, with one Ru vacancy, along grain boundaries of RuAl (CsCl type), in which the boundary changes"], "method": "Plane-wave PAW r²SCAN, at a cutoff of 450 eV, with no spin–orbit coupling, zero-point energy, tunnelling or entropy. The periodic cell has 156 sites and one defect, 8.9 Å from its images. Its size is fixed, as are the atoms at its second boundary, 12.5 Å away. The perfect crystal's cell has 128 sites, and meshes that are about as dense. A learned potential proposed the defect's forms and the hops between them, some of several atoms at once, within about 4.5 Å of the boundary. An optimiser of ours then relaxed on r²SCAN's forces the forms that might be lowest, and the forms and saddles of the lowest routes, aiming at 0.03 eV/Å, on 4 k-points and with a Gaussian smearing of 0.25 eV. Those runs had no spin. It passed by those of the host's hops that the potential, corrected by the case's DFT results, put about 0.3 eV or more under their route's top. For some lesser hop it found only a path that stays under the route's top, and no saddle. Hops in which atoms pass from site to site in a ring round the cell, or that take an antisite about half its width from the rest of the defect, were left out. Each relaxed hop was traced from end to end, in steps that move no atom by more than about 1 Å, so a short one may have no points but its ends and its top. No frequencies were calculated. Each energy is a single point on 26 k-points, with a search for lower electronic states, extrapolated from a smearing of 0.15 eV. There the program solves a few k-points and interpolates to the rest, and the search's trials take a coarser mesh. The other methods are such single points on r²SCAN's deciding structures, on 26 k-points, scaled to their own volume of RuAl: PBEsol (360 eV, lengths × 0.9975) and RPBE (360 eV, lengths × 1.0131). Lengths, charges and moments are r²SCAN's. A route is a chain of hops that carries In on without end, at least partly along the named direction, and its migration barrier is its highest point over that defect's lowest form. A guest and its vacancy or extra atom travel together, within about half the cell's width, so routes on which they part are left out. Of the host's atoms only Ru was sent from site to site, so forms and routes with antisites weren't sought, though any that turned up count. They could raise or lower the barrier. Each migration barrier counts from the lowest state in its own cell, so where the boundary binds the mover it can have a higher one than the crystal and still carry more.", "known_errors": "In random cases without a gap, a second search, twice as hard and on another potential, changed the easiest direction's value by 0.03 eV on average (2% of the mean value), and by over 0.1 eV in 4 of 32, and the other direction's by 0.02 eV on average (1% of the mean value), and by over 0.1 eV in 3 of 32. In tests, mostly of metals' grain boundaries, a new search in a cell of about twice the area changed the easiest direction's value by 0.15 eV on average (8% of the mean value), and by over 0.1 eV in 7 of 12, and the other direction's by 0.13 eV on average (6% of the mean value), and by over 0.1 eV in 3 of 11. One ordered boundary or interface at 0 K isn't a real one, which is more disordered and has many routes. ", "lab_check": "Too few measurements could be compared to pass or fail our migration barriers in conducting compounds. The mean error of r²SCAN was 1.56 eV for 3 loosely measured activation energies of guests in films of TiN (205% of their size, with all of ours too high). Such measurements disagree widely, and a film may have open gaps between its grains.", "clean_boundary": {"method": "r²SCAN", "crystal": "CsCl type", "sigma": 5, "disorientation_deg": 36.87, "energy_J_m2": 1.424, "excess_volume_A": 0.25, "work_of_separation_J_m2": 3.66, "roomiest_hole_radius_A": 2.05, "roomiest_hole_radius_in_the_bulk_A": 1.67, "repeat_in_coincidence_cells": 1, "found_by": "A search of 759 trials on interatomic potentials, ranked by the learned PET-MAD, varied the grains' slide, the boundary's number of atoms and its repeat, at the crystal's composition. r²SCAN relaxed the lowest candidates, and this is the lowest of those that ended soundly, or the simplest that ties with it."}, "doubts": ["Some of these results are doubtful; see the notes after them."], "in_the_perfect_crystal": [{"defect": "In in place of Ru, with one Ru vacancy", "searched": {"PET-MAD": {"starts": 20, "forms": 5, "paths": 8}, "r²SCAN": {"forms": 6, "paths": 4, "further_tops_looked_at": 1}}, "forms": [{"form": "A", "In": {"neighbours_A": {"Al": [2.77, 2.77, 2.77, 2.77, 2.77, 2.77, 2.77, 2.77], "Ru": [2.88, 2.88, 2.9, 2.9, 2.9, 2.9]}, "next_atom_beyond_those_A": 4.23, "Voronoi_volume_A3": 15.0, "from_the_nearest_Ru_site_A": 0.0, "Bader_charge_e": -0.23}, "emptiest_Ru_site_before_it_was_emptied": {"neighbours_A": {"Al": [2.58, 2.58, 2.58, 2.58, 2.58, 2.58, 2.58, 2.58], "Ru": [2.98, 2.98, 2.98, 2.98, 2.98, 2.98]}, "next_atom_beyond_those_A": 4.22, "Voronoi_volume_A3": 13.3}, "nearest_atom_to_that_site_now_A": 2.57, "In_to_that_A": 5.97, "over_the_lowest_form_eV": {"r²SCAN": 0.0}}, {"form": "B", "In": {"neighbours_A": {"Al": [2.75, 2.75, 2.75, 2.75, 2.8, 2.8, 2.8, 2.8], "Ru": [2.86, 2.88, 2.88, 2.88, 2.88]}, "next_atom_beyond_those_A": 4.19, "Voronoi_volume_A3": 15.5, "from_the_nearest_Ru_site_A": 0.06, "Bader_charge_e": -0.36}, "emptiest_Ru_site_before_it_was_emptied": {"neighbours_A": {"Al": [2.58, 2.58, 2.58, 2.58, 2.58, 2.58, 2.58, 2.58], "Ru": [2.98, 2.98, 2.98, 2.98, 2.98, 2.98]}, "next_atom_beyond_those_A": 4.22, "Voronoi_volume_A3": 13.3}, "nearest_atom_to_that_site_now_A": 2.61, "In_to_that_A": 3.04, "over_the_lowest_form_eV": {"r²SCAN": 0.04}}, {"form": "C", "In": {"neighbours_A": {"Al": [2.76, 2.76, 2.76, 2.78, 2.78, 2.78, 2.8, 2.85], "Ru": [2.88, 2.88, 2.89, 2.93, 2.93, 2.93]}, "next_atom_beyond_those_A": 4.22, "Voronoi_volume_A3": 15.2, "from_the_nearest_Ru_site_A": 0.04, "Bader_charge_e": -0.31}, "emptiest_Ru_site_before_it_was_emptied": {"neighbours_A": {"Al": [2.58, 2.58, 2.58, 2.58, 2.58, 2.58, 2.58, 2.58], "Ru": [2.98, 2.98, 2.98, 2.98, 2.98, 2.98]}, "next_atom_beyond_those_A": 4.22, "Voronoi_volume_A3": 13.3}, "nearest_atom_to_that_site_now_A": 2.28, "In_to_that_A": 5.13, "over_the_lowest_form_eV": {"r²SCAN": 0.11}}, {"form": "D", "In": {"neighbours_A": {"Al": [2.77, 2.77, 2.77, 2.77, 2.77, 2.77, 2.78, 2.78], "Ru": [2.89, 2.89, 2.91, 2.91, 2.91, 2.92]}, "next_atom_beyond_those_A": 4.22, "Voronoi_volume_A3": 15.0, "from_the_nearest_Ru_site_A": 0.0, "Bader_charge_e": -0.31}, "emptiest_Ru_site_before_it_was_emptied": {"neighbours_A": {"Al": [2.58, 2.58, 2.58, 2.58, 2.58, 2.58, 2.58, 2.58], "Ru": [2.98, 2.98, 2.98, 2.98, 2.98, 2.98]}, "next_atom_beyond_those_A": 4.22, "Voronoi_volume_A3": 13.3}, "nearest_atom_to_that_site_now_A": 2.52, "In_to_that_A": 4.21, "over_the_lowest_form_eV": {"r²SCAN": 0.18}}], "main_hops": [{"hop": 1, "between_forms": ["B", "B"], "atoms_that_move_A": [["In", 3.1]], "In_at_the_top": {"neighbours_A": {"Al": [2.54, 2.54, 2.54, 2.54]}, "next_atom_beyond_those_A": 3.26, "Voronoi_volume_A3": 19.4, "Bader_charge_e": -0.45, "moment_muB": 0.01}, "top_over_its_two_ends_eV": {"r²SCAN": [1.92, 1.92]}, "top_over_the_lowest_form_eV": {"r²SCAN": 1.96}}, {"hop": 2, "between_forms": ["one that isn't listed", "D"], "atoms_that_move_A": [["Ru", 2.94]], "Ru_at_the_top": {"neighbours_A": {"Al": [2.38, 2.38, 2.38, 2.38]}, "next_atom_beyond_those_A": 3.27, "Voronoi_volume_A3": 17.6, "Bader_charge_e": -1.58}, "top_over_the_lowest_form_eV": {"r²SCAN": 2.22}}, {"hop": 3, "between_forms": ["B", "D"], "atoms_that_move_A": [["Ru", 2.95]], "Ru_at_the_top": {"neighbours_A": {"Al": [2.38, 2.38, 2.39, 2.39]}, "next_atom_beyond_those_A": 3.26, "Voronoi_volume_A3": 17.9, "Bader_charge_e": -1.61}, "top_over_its_two_ends_eV": {"r²SCAN": [2.3, 2.16]}, "top_over_the_lowest_form_eV": {"r²SCAN": 2.34}}], "lowest_route_in_any_direction": {"hops_in_a_repeat": 9, "repeat_A": 2.98, "highest_hop": 3, "migration_barrier_eV": {"r²SCAN": 2.34, "PBEsol": 2.47, "RPBE": 2.2}}}], "at_the_boundary": [{"defect": "In in place of Ru, with one Ru vacancy", "searched": {"PET-MAD": {"starts": 158, "forms": 175, "paths": 452}, "r²SCAN": {"forms": 35, "paths": 32, "further_tops_looked_at": 1}}, "forms": [{"form": "A", "In": {"height_A": 0.23, "neighbours_A": {"Ru": [2.66, 2.68, 2.79, 3.14, 3.32], "Al": [2.72, 2.77, 2.84, 2.98, 3.22]}, "next_atom_beyond_those_A": 3.37, "Voronoi_volume_A3": 18.9, "from_the_nearest_Ru_site_A": 0.91, "Bader_charge_e": 0.2}, "emptiest_Ru_site_before_it_was_emptied": {"height_A": 1.69, "neighbours_A": {"Al": [2.5, 2.5, 2.54, 2.54, 2.68, 2.68], "Ru": [2.57, 2.57, 2.9, 2.96, 2.98, 2.98, 3.08]}, "next_atom_beyond_those_A": 3.55, "Voronoi_volume_A3": 13.3}, "nearest_atom_to_that_site_now_A": 1.75, "In_to_that_A": 1.75, "over_the_lowest_form_eV": {"r²SCAN": 0.0}}, {"form": "B", "In": {"height_A": 0.25, "neighbours_A": {"Al": [2.54, 2.63, 2.78, 3.07], "Ru": [2.62, 2.65, 2.93, 3.05, 3.06, 3.22]}, "next_atom_beyond_those_A": 3.29, "Voronoi_volume_A3": 17.2, "from_the_nearest_Ru_site_A": 0.14, "Bader_charge_e": 0.15}, "emptiest_Ru_site_before_it_was_emptied": {"height_A": 4.49, "neighbours_A": {"Al": [2.57, 2.57, 2.57, 2.57, 2.59, 2.59, 2.59, 2.59], "Ru": [2.9, 2.93, 2.98, 2.98, 3.02, 3.06]}, "next_atom_beyond_those_A": 4.16, "Voronoi_volume_A3": 13.2}, "nearest_atom_to_that_site_now_A": 2.53, "In_to_that_A": 4.93, "over_the_lowest_form_eV": {"r²SCAN": 1.09}}, {"form": "C", "In": {"height_A": 2.71, "neighbours_A": {"Al": [2.73, 2.73, 2.76, 2.76, 2.78, 2.78, 2.78, 2.78], "Ru": [2.86, 2.9, 2.91, 2.94, 3.06]}, "next_atom_beyond_those_A": 3.87, "Voronoi_volume_A3": 15.7, "from_the_nearest_Ru_site_A": 0.18, "Bader_charge_e": -0.35}, "emptiest_Ru_site_before_it_was_emptied": {"height_A": 2.33, "neighbours_A": {"Al": [2.45, 2.45, 2.46, 2.46, 2.55, 2.55, 2.63, 2.63]}, "next_atom_beyond_those_A": 2.91, "Voronoi_volume_A3": 12.7}, "nearest_atom_to_that_site_now_A": 2.29, "In_to_that_A": 5.44, "over_the_lowest_form_eV": {"r²SCAN": 2.32}}, {"form": "D", "In": {"height_A": 2.72, "neighbours_A": {"Al": [2.73, 2.73, 2.76, 2.76, 2.77, 2.77, 2.78, 2.78], "Ru": [2.86, 2.9, 2.9, 2.94, 3.06]}, "next_atom_beyond_those_A": 3.85, "Voronoi_volume_A3": 15.7, "from_the_nearest_Ru_site_A": 0.18, "Bader_charge_e": -0.36}, "emptiest_Ru_site_before_it_was_emptied": {"height_A": 3.16, "neighbours_A": {"Al": [2.52, 2.52, 2.55, 2.55, 2.61, 2.61, 2.63, 2.63]}, "next_atom_beyond_those_A": 2.98, "Voronoi_volume_A3": 13.7}, "nearest_atom_to_that_site_now_A": 2.42, "In_to_that_A": 7.38, "over_the_lowest_form_eV": {"r²SCAN": 2.4}}, {"form": "E", "In": {"height_A": 2.69, "neighbours_A": {"Al": [2.7, 2.7, 2.74, 2.74, 2.78, 2.78, 2.79, 2.79], "Ru": [2.83, 2.87, 2.87, 2.99]}, "next_atom_beyond_those_A": 3.82, "Voronoi_volume_A3": 15.8, "from_the_nearest_Ru_site_A": 0.19, "Bader_charge_e": -0.54}, "emptiest_Ru_site_before_it_was_emptied": {"height_A": 3.68, "neighbours_A": {"Al": [2.44, 2.44, 2.55, 2.55, 2.58, 2.58, 2.58, 2.58]}, "next_atom_beyond_those_A": 2.9, "Voronoi_volume_A3": 12.8}, "nearest_atom_to_that_site_now_A": 2.39, "In_to_that_A": 3.14, "over_the_lowest_form_eV": {"r²SCAN": 2.41}}, {"form": "F", "In": {"height_A": 3.7, "neighbours_A": {"Al": [2.72, 2.72, 2.73, 2.73, 2.73, 2.73, 2.78, 2.79], "Ru": [2.8, 2.82, 2.91, 2.91, 3.13]}, "next_atom_beyond_those_A": 4.12, "Voronoi_volume_A3": 15.2, "from_the_nearest_Ru_site_A": 0.05}, "emptiest_Ru_site_before_it_was_emptied": {"height_A": 2.54, "neighbours_A": {"Al": [2.52, 2.52, 2.54, 2.54, 2.61, 2.61, 2.66, 2.66], "Ru": [2.98, 2.98, 3.08, 3.08, 3.09]}, "next_atom_beyond_those_A": 3.63, "Voronoi_volume_A3": 13.9}, "nearest_atom_to_that_site_now_A": 2.37, "In_to_that_A": 3.12, "over_the_lowest_form_eV": {"r²SCAN": 2.42}}], "main_hops": [{"hop": 1, "between_forms": ["B", "B"], "atoms_that_move_A": [["Ru", 2.93]], "Ru_at_the_top": {"height_A": 4.47, "neighbours_A": {"Al": [2.37, 2.38, 2.39, 2.43]}, "next_atom_beyond_those_A": 3.18, "Voronoi_volume_A3": 17.6, "Bader_charge_e": -1.52, "moment_muB": -0.0}, "top_over_its_two_ends_eV": {"r²SCAN": [1.47, 1.47]}, "top_over_the_lowest_form_eV": {"r²SCAN": 2.56}}, {"hop": 2, "between_forms": ["E", "F"], "atoms_that_move_A": [["In", 3.19]], "In_at_the_top": {"height_A": 3.05, "neighbours_A": {"Al": [2.53, 2.53, 2.55, 2.55]}, "next_atom_beyond_those_A": 3.06, "Voronoi_volume_A3": 19.6, "Bader_charge_e": -0.33}, "top_over_its_two_ends_eV": {"r²SCAN": [2.19, 2.17]}, "top_over_the_lowest_form_eV": {"r²SCAN": 4.59}}, {"hop": 3, "between_forms": ["D", "C"], "atoms_that_move_A": [["Ru", 3.06]], "Ru_at_the_top": {"height_A": 2.84, "neighbours_A": {"Al": [2.36, 2.36, 2.38, 2.38]}, "next_atom_beyond_those_A": 3.25, "Voronoi_volume_A3": 17.6}, "top_over_its_two_ends_eV": {"r²SCAN": [2.66, 2.73]}, "top_over_the_lowest_form_eV": {"r²SCAN": 5.05}}, {"hop": 4, "between_forms": ["one that isn't listed", "F"], "atoms_that_move_A": [["Ru", 3.68]], "Ru_at_the_top": {"height_A": 0.69, "neighbours_A": {"Al": [2.29, 2.29, 2.33, 2.33]}, "next_atom_beyond_those_A": 2.68, "Voronoi_volume_A3": 15.9}, "top_over_the_lowest_form_eV": {"r²SCAN": 5.07}}], "lowest_route_along_[001]": {"highest_hop": 1, "migration_barrier_eV": {"r²SCAN": 2.56, "PBEsol": 2.79, "RPBE": 2.5}}, "lowest_route_along_[1-30]": {"hops_in_a_repeat": 23, "repeat_A": {"[001]": 0.0, "[1-30]": 9.43}, "highest_hop": 4, "migration_barrier_eV": {"r²SCAN": 5.07, "PBEsol": 5.1, "RPBE": 4.74}}}], "result": {"in the perfect crystal": {"migration_barrier_eV": {"r²SCAN": 2.34, "PBEsol": 2.47, "RPBE": 2.2}}, "along [001]": {"migration_barrier_eV": {"r²SCAN": 2.56, "PBEsol": 2.79, "RPBE": 2.5}}, "along [1-30]": {"migration_barrier_eV": {"r²SCAN": 5.07, "PBEsol": 5.1, "RPBE": 4.74}}, "segregation_energy_eV_negative_if_bound": {"r²SCAN": -1.81, "PBEsol": -1.94, "RPBE": -1.88}, "easiest_top_over_the_lowest_state_in_the_perfect_crystal_eV": {"r²SCAN": 0.75, "PBEsol": 0.85, "RPBE": 0.63}, "easiest_direction_less_the_perfect_crystal_eV": {"r²SCAN": 0.22, "PBEsol": 0.32, "RPBE": 0.31}, "agreement": "The methods agree on the sign. In r²SCAN, PBEsol and RPBE the migration barrier is higher along the boundary. They span 0.10 eV, or 31% of the largest.", "with_the_segregation_energy_counted": {"about": "That difference plus the segregation energy is the change in the activation energy of the flux that this defect carries, while it's dilute and in equilibrium with the perfect crystal. A strongly bound one soon fills its sites, and then gains less. Another defect may carry more.", "easiest_direction_less_the_perfect_crystal_eV": {"r²SCAN": -1.6, "PBEsol": -1.62, "RPBE": -1.57}, "agreement": "The methods agree on the sign. In r²SCAN, PBEsol and RPBE that flux has a lower activation energy along the boundary. They span 0.05 eV, or 3% of the largest."}, "log10_rates": {"about": "The common logarithm of (kT/h) exp(−E/kT), per second, with that migration barrier as E. The prefactor is assumed, and entropies and correlation are left out, so it may be off by a few powers of ten. It's for a defect that is already there.", "at_100_C": {"easiest direction": {"r²SCAN": -21.7, "PBEsol": -24.8, "RPBE": -20.9, "spread": 3.9}, "perfect crystal": {"r²SCAN": -18.7, "PBEsol": -20.5, "RPBE": -16.8, "spread": 3.7}}, "at_400_C": {"easiest direction": {"r²SCAN": -6.0, "PBEsol": -7.7, "RPBE": -5.6, "spread": 2.1}, "perfect crystal": {"r²SCAN": -4.4, "PBEsol": -5.3, "RPBE": -3.3, "spread": 2.0}}}}, "structures": {"of": "In in place of Ru, with one Ru vacancy, at the boundary, relaxed in r²SCAN", "cell_A": [[8.9491, 0.0, 0.0], [0.0, 9.4332, 0.0], [0.0, 0.0, 25.0331]], "boundary_at_z_A": 12.52, "symbols": "Al Al Al Al Al Al Al Al Al Al Al Al Ru Ru Ru Ru Ru Ru Ru Ru Ru Ru Ru Ru Al Al Al Al Al Al Al Al Al Al Al Al Al Al Al Al Al Al Al Al Al Al Al Al Al Al Al Al Al Al Al Al Al Al Al Al Al Al Al Al Al Al Al Al Al Al Al Al Al Al Al Al Al Al Al Al Al Al Al Al Al Al Al Al Al Al Ru Ru Ru Ru Ru Ru Ru Ru Ru Ru Ru Ru Ru Ru Ru Ru Ru Ru Ru Ru Ru Ru Ru Ru Ru Ru Ru Ru Ru Ru Ru Ru Ru Ru Ru Ru Ru Ru Ru Ru Ru Ru Ru Ru Ru Ru Ru Ru Ru Ru Ru Ru Ru Ru Ru Ru Ru Ru Ru Ru Ru Ru Ru Ru In", "lowest_form_A": [[0.0, 4.1, 0.86], [0.0, 0.98, 1.96], [0.0, 8.63, 23.53], [0.0, 1.79, 24.47], [2.98, 4.1, 0.86], [2.98, 0.98, 1.96], [2.98, 8.63, 23.53], [2.98, 1.79, 24.47], [5.97, 4.1, 0.86], [5.97, 0.98, 1.96], [5.97, 8.63, 23.53], [5.97, 1.79, 24.47], [1.49, 8.68, 0.61], [1.49, 5.92, 1.69], [1.49, 3.82, 23.87], [0.0, 6.54, 24.73], [4.47, 8.68, 0.61], [4.47, 5.92, 1.69], [4.47, 3.82, 23.87], [2.98, 6.54, 24.73], [7.46, 8.68, 0.61], [7.46, 5.92, 1.69], [7.46, 3.82, 23.87], [5.97, 6.54, 24.73], [0.0, 7.76, 2.63], [-0.0, 4.82, 3.62], [0.0, 2.04, 4.54], [0.0, 8.57, 5.55], [-0.0, 5.81, 6.37], [-0.0, 2.91, 7.39], [0.01, 0.13, 8.31], [-0.0, 6.64, 9.32], [-0.04, 3.94, 10.06], [-0.03, 0.87, 11.01], [0.0, 7.73, 11.97], [-0.01, 5.42, 13.4], [-0.03, 8.38, 14.52], [-0.04, 1.62, 15.15], [0.02, 4.59, 16.11], [0.02, 7.38, 17.08], [0.0, 0.85, 18.07], [0.01, 3.62, 18.88], [0.01, 6.52, 19.91], [0.0, 9.31, 20.82], [0.0, 2.82, 21.82], [0.0, 5.48, 22.53], [2.98, 7.75, 2.63], [2.98, 4.82, 3.62], [2.98, 2.04, 4.54], [2.98, 8.57, 5.55], [2.97, 5.81, 6.37], [2.99, 2.92, 7.39], [2.99, 0.13, 8.32], [2.98, 6.64, 9.3], [2.98, 4.01, 9.96], [2.98, 0.82, 11.05], [2.96, 7.65, 11.99], [2.92, 5.18, 13.41], [3.07, 8.4, 14.52], [2.9, 1.66, 15.01], [2.95, 4.6, 16.15], [2.99, 7.39, 17.08], [2.99, 0.85, 18.08], [2.99, 3.62, 18.88], [2.98, 6.52, 19.9], [2.98, 9.31, 20.82], [2.98, 2.82, 21.82], [2.99, 5.48, 22.53], [5.96, 7.75, 2.63], [5.96, 4.82, 3.62], [5.96, 2.04, 4.54], [5.96, 8.57, 5.55], [5.98, 5.81, 6.36], [5.96, 2.92, 7.39], [5.95, 0.13, 8.31], [5.97, 6.64, 9.31], [5.97, 3.99, 10.0], [5.97, 0.84, 11.02], [5.99, 7.71, 11.97], [5.97, 5.34, 13.38], [5.95, 8.39, 14.5], [6.05, 1.62, 15.1], [6.02, 4.59, 16.15], [5.95, 7.37, 17.08], [5.98, 0.87, 18.08], [5.96, 3.61, 18.87], [5.97, 6.53, 19.91], [5.97, 9.31, 20.82], [5.97, 2.82, 21.82], [5.97, 5.48, 22.53], [1.49, 2.96, 2.55], [1.49, 0.11, 3.69], [1.49, 6.73, 4.48], [1.49, 3.88, 5.49], [1.49, 1.06, 6.44], [1.49, 7.64, 7.41], [1.47, 4.85, 8.25], [1.51, 2.02, 9.37], [1.49, 8.51, 10.18], [1.51, 5.61, 11.35], [1.54, 0.25, 13.07], [1.52, 6.48, 15.06], [1.5, 9.34, 16.2], [1.5, 2.68, 16.99], [1.49, 5.53, 17.99], [1.5, 8.37, 18.96], [1.49, 1.8, 19.93], [1.5, 4.6, 20.76], [1.49, 7.44, 21.87], [1.49, 0.95, 22.7], [4.47, 2.96, 2.55], [4.47, 0.11, 3.69], [4.47, 6.73, 4.49], [4.47, 3.89, 5.49], [4.47, 1.06, 6.44], [4.47, 7.64, 7.41], [4.48, 4.86, 8.23], [4.47, 2.03, 9.4], [4.47, 8.5, 10.2], [4.48, 5.62, 11.36], [3.33, 2.99, 12.1], [4.5, 0.75, 13.16], [4.53, 3.47, 14.34], [4.46, 6.4, 15.07], [4.49, 9.34, 16.22], [4.46, 2.67, 16.95], [4.48, 5.53, 18.01], [4.48, 8.37, 18.95], [4.47, 1.8, 19.93], [4.48, 4.59, 20.75], [4.48, 7.44, 21.87], [4.47, 0.95, 22.7], [7.46, 2.96, 2.55], [7.46, 0.11, 3.69], [7.46, 6.73, 4.48], [7.46, 3.88, 5.49], [7.45, 1.06, 6.43], [7.46, 7.64, 7.41], [7.46, 4.85, 8.24], [7.44, 2.0, 9.32], [7.46, 8.52, 10.17], [7.45, 5.68, 11.34], [5.87, 2.95, 12.21], [7.45, 0.48, 13.09], [7.49, 3.52, 14.14], [7.46, 6.43, 15.12], [7.45, 9.28, 16.24], [7.48, 2.69, 17.0], [7.47, 5.53, 18.02], [7.46, 8.37, 18.96], [7.47, 1.8, 19.93], [7.46, 4.6, 20.76], [7.46, 7.44, 21.88], [7.46, 0.95, 22.7], [0.75, 2.9, 12.74]], "top_of_the_easiest_route_A": [[0.0, 4.1, 0.86], [0.0, 0.98, 1.96], [0.0, 8.63, 23.53], [0.0, 1.79, 24.47], [2.98, 4.1, 0.86], [2.98, 0.98, 1.96], [2.98, 8.63, 23.53], [2.98, 1.79, 24.47], [5.97, 4.1, 0.86], [5.97, 0.98, 1.96], [5.97, 8.63, 23.53], [5.97, 1.79, 24.47], [1.49, 8.68, 0.61], [1.49, 5.92, 1.69], [1.49, 3.82, 23.87], [0.0, 6.54, 24.73], [4.47, 8.68, 0.61], [4.47, 5.92, 1.69], [4.47, 3.82, 23.87], [2.98, 6.54, 24.73], [7.46, 8.68, 0.61], [7.46, 5.92, 1.69], [7.46, 3.82, 23.87], [5.97, 6.54, 24.73], [0.0, 7.76, 2.62], [0.0, 4.81, 3.61], [0.0, 2.04, 4.53], [0.0, 8.57, 5.54], [0.0, 5.82, 6.34], [0.0, 2.91, 7.36], [0.0, 0.12, 8.28], [0.0, 6.65, 9.27], [0.0, 4.03, 9.87], [0.0, 0.72, 10.94], [0.0, 7.7, 11.95], [0.0, 5.43, 13.41], [0.0, 8.36, 14.48], [0.0, 1.54, 14.81], [0.0, 4.81, 16.03], [0.0, 7.41, 17.09], [0.0, 0.59, 18.19], [-0.0, 3.73, 19.11], [0.0, 6.5, 19.94], [0.0, 9.27, 20.84], [0.0, 2.83, 21.84], [0.0, 5.48, 22.55], [2.98, 7.76, 2.62], [2.98, 4.82, 3.61], [2.98, 2.04, 4.53], [2.98, 8.57, 5.54], [3.0, 5.82, 6.34], [2.99, 2.9, 7.38], [2.99, 0.14, 8.3], [3.0, 6.64, 9.28], [2.98, 3.99, 9.98], [2.99, 0.84, 11.02], [2.97, 7.68, 11.99], [3.0, 5.31, 13.4], [3.04, 8.45, 14.52], [2.92, 1.66, 15.15], [2.94, 4.56, 16.18], [2.99, 7.39, 17.08], [2.92, 0.86, 18.07], [2.94, 3.6, 18.88], [3.01, 6.49, 19.91], [2.99, 9.32, 20.82], [2.99, 2.79, 21.8], [3.01, 5.48, 22.55], [5.97, 7.76, 2.62], [5.96, 4.81, 3.61], [5.96, 2.04, 4.53], [5.96, 8.57, 5.54], [5.96, 5.82, 6.34], [5.96, 2.9, 7.38], [5.96, 0.14, 8.3], [5.95, 6.64, 9.28], [5.97, 3.99, 9.98], [5.96, 0.84, 11.02], [5.98, 7.68, 11.99], [5.95, 5.31, 13.4], [5.91, 8.45, 14.52], [6.03, 1.66, 15.15], [6.01, 4.56, 16.18], [5.96, 7.39, 17.08], [6.02, 0.86, 18.08], [6.01, 3.6, 18.88], [5.94, 6.49, 19.91], [5.96, 9.32, 20.82], [5.96, 2.79, 21.8], [5.94, 5.48, 22.55], [1.49, 2.96, 2.54], [1.49, 0.11, 3.68], [1.49, 6.73, 4.47], [1.5, 3.88, 5.47], [1.5, 1.06, 6.42], [1.5, 7.64, 7.39], [1.51, 4.86, 8.19], [1.49, 2.02, 9.34], [1.52, 8.48, 10.16], [1.5, 5.64, 11.32], [1.53, 0.42, 13.05], [1.5, 3.53, 14.31], [1.54, 6.5, 15.1], [1.46, 9.36, 16.2], [1.46, 5.5, 18.0], [1.52, 8.3, 19.0], [1.45, 1.78, 19.9], [1.52, 4.6, 20.82], [1.5, 7.43, 21.89], [1.49, 0.95, 22.69], [4.47, 2.96, 2.54], [4.47, 0.11, 3.68], [4.47, 6.73, 4.47], [4.47, 3.88, 5.48], [4.47, 1.06, 6.43], [4.47, 7.65, 7.4], [4.48, 4.85, 8.21], [4.48, 2.04, 9.41], [4.48, 8.5, 10.2], [4.47, 5.62, 11.34], [3.19, 2.99, 12.19], [4.48, 0.78, 13.16], [4.47, 3.46, 14.37], [4.47, 6.44, 15.1], [4.47, 9.37, 16.26], [4.47, 2.67, 17.04], [4.47, 5.49, 18.0], [4.47, 8.37, 18.96], [4.47, 1.8, 19.89], [4.47, 4.57, 20.76], [4.47, 7.44, 21.87], [4.47, 0.94, 22.7], [7.46, 2.96, 2.54], [7.46, 0.11, 3.68], [7.46, 6.73, 4.47], [7.46, 3.88, 5.47], [7.46, 1.06, 6.43], [7.45, 7.64, 7.39], [7.44, 4.86, 8.19], [7.46, 2.01, 9.34], [7.44, 8.48, 10.16], [7.45, 5.64, 11.32], [5.76, 2.99, 12.19], [7.42, 0.42, 13.05], [7.45, 3.54, 14.31], [7.42, 6.5, 15.09], [7.49, 9.36, 16.2], [8.95, 2.64, 16.98], [7.49, 5.5, 18.0], [7.42, 8.3, 19.0], [7.5, 1.78, 19.9], [7.43, 4.6, 20.82], [7.45, 7.43, 21.89], [7.46, 0.95, 22.69], [0.0, 2.92, 12.22]]}, "notes_on_the_results": {"doubts": ["For In in place of Ru, with one Ru vacancy, at the boundary: in this narrow cell it can travel through its periodic image, by a closed row of displaced atoms or by leaving a part of itself behind, which is no lone defect's route. Such forms, and the hops whose proposed paths do so, were set aside. ", "For In in place of Ru, with one Ru vacancy, at the boundary: its route along [1-30] passes a form with an atom on another element's site, and such routes weren't sought systematically."]}, "run_times": ["search for forms and paths on the learned potential PET-MAD, 2 runs (155 atoms): 1,359 to 2,964 s each on 16 vCPUs (AMD EPYC).", "r²SCAN relaxations of forms, paths and saddles in the DFT code, 21 runs (155 atoms): 11 to 256 s each on one H100.", "force constants on the learned potential PET-MAD, from which DFT's optimiser starts, 17 runs (155 atoms): 34 to 504 s each on 8 vCPUs (AMD EPYC, Intel Xeon).", "search for forms and paths on the learned potential PET-MAD, 22 runs (127 to 155 atoms): 3 to 1,048 s each on 8 vCPUs (AMD EPYC, Intel Xeon).", "r²SCAN single point, with a search for lower electronic states, in the DFT code, 17 runs (127 to 155 atoms): 33 to 66 s each on one H100.", "PBEsol stresses of the perfect crystal, for its lattice, in the DFT code (2 atoms): 5 s on 16 vCPUs (AMD EPYC).", "PBEsol single point, with a search for lower electronic states, in the DFT code, 7 runs (127 to 155 atoms): 18 to 30 s each on one H100.", "RPBE stresses of the perfect crystal, for its lattice, in the DFT code (2 atoms): 5 s on 16 vCPUs (AMD EPYC).", "RPBE single point, with a search for lower electronic states, in the DFT code, 7 runs (127 to 155 atoms): 18 to 33 s each on one H100.", "r²SCAN single point, with a search for lower electronic states, in the DFT code, 2 runs (128 to 156 atoms): 28 to 42 s each on one H200.", "PBEsol single point, with a search for lower electronic states, in the DFT code, 2 runs (128 to 156 atoms): 17 to 23 s each on one H200.", "RPBE single point, with a search for lower electronic states, in the DFT code, 2 runs (128 to 156 atoms): 17 to 27 s each on one H200.", "r²SCAN relaxations of forms, paths and saddles in the DFT code, 10 runs (127 atoms): 168 to 500 s each on 8 vCPUs (AMD EPYC 9755)."]}